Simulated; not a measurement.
{"formula": "ZrNi2ZnAl4", "space_group": "I4/mmm", "property": "orbital make-up of the electronic states", "method": {"name": "r²SCAN, with Löwdin's projections of the states", "program": "our DFT code", "known_error": "In our tests on 61 crystals, our DFT code and VASP agreed within 0.05 eV on a centre and 1 point on a share nine times in ten, but another choice of orbitals often changes a share by 10 to 60% of itself, and typically moves a centre by 0.1 eV, or by 0.3 for an early metal's d and 0.7 for a metal's p."}, "notes": ["Our DFT code projects the states on free atoms' orbitals, made orthogonal by Löwdin's method, and our own script averages over energy, so counts and shares are approximate.", "A shell's centre is the mean energy of the middle 80% of its filled states, over all its element's atoms, and its marks are the means around their 10% and 90% points. Its count includes its share of the bonds, so a formally empty shell has one too.", "In our tests against measurement (in arXiv:1505.05245 and arXiv:2007.11150), r²SCAN put the d states of Zn and Cd 1.6 to 3.2 eV too high.", "Energies are from the Fermi level, and states are counted down to −12 eV, or −17 for Zr 4d, Zn 3d and Al 3p. A shell may have gaps between its marks, so its centre is a mean and needn't be a level. Weight in a distant band can pull a mark far out, and the centre too.", "Densities of states are of both spins, and are converged to about 5%, except beside narrow peaks and in dips. Those at the Fermi level are averaged over about 0.1 eV, so beside a steep edge they take in its tail.", "The rest of the states lies in shells that aren't named, such as most elements' outer s, or in no orbital, as between the atoms. Most metals' empty p shells aren't projected on, so their neighbours' counts and shares take in part of that weight."], "structure": {"cell": {"a": 3.989, "c": 14.46}, "sites": [["Zr", "2a", 0, 0, 0], ["Ni", "4e", 0, 0, 0.2381], ["Zn", "2b", 0, 0, 0.5], ["Al", "8g", 0, 0.5, 0.1468]], "relaxed_in": "r²SCAN", "starting_structure": "a calculated one, made by putting other elements into a structure from the Materials Project or the Crystallography Open Database and relaxing it with the learned potential PET-OMat"}, "values": {"filled_shells": {"Zr 4d": {"electrons_per_atom": 3.6, "centre_eV": -1.87, "lower_mark_eV": -5.5, "upper_mark_eV": -0.4}, "Ni 3d": {"electrons_per_atom": 9.0, "centre_eV": -2.36, "lower_mark_eV": -3.9, "upper_mark_eV": -1.0}, "Zn 3d": {"electrons_per_atom": 9.9, "centre_eV": -7.27, "lower_mark_eV": -7.5, "upper_mark_eV": -7.0}, "Al 3p": {"electrons_per_atom": 2.4, "centre_eV": -3.79, "lower_mark_eV": -7.7, "upper_mark_eV": -0.9}}, "states_at_the_fermi_level_per_eV_per_atom": 0.4, "mean_states_per_eV_per_atom_in_ranges_from_the_fermi_level": {"−1.5 to 0 eV": 0.61, "−0.3 to 0 eV": 0.4, "0 to 0.3 eV": 0.37, "0 to 1.5 eV": 0.23}, "shares_at_the_fermi_level_percent": {"Zr 4d": 32, "Ni 3d": 31, "Al 3p": 25, "Zn 3d": 1, "the rest": 11}, "states_at_the_fermi_level_per_eV_per_atom_of_its_element": {"Zr 4d": 1.03, "Ni 3d": 0.5, "Zn 3d": 0.018, "Al 3p": 0.2}}, "ground_state": {"method": "r²SCAN", "program": "our DFT code", "energy_above_hull_meV_per_atom": 35, "magnetic_order": "none"}, "notes_on_the_results": {"notes": ["Within 1.5 eV of the Fermi level the density of states, per eV and atom and averaged over about 0.1 eV, is highest (0.81) at −1.25 eV. Within 1.5 eV of the Fermi level it is lowest (0.17) at +0.75 eV."]}, "run_times": {"this_property": ["Our DFT code, r²SCAN single point with density of states (8 atoms, 9×9×9 k-mesh, 17×17×17 k-mesh for the density of states): 15 s on 16 vCPUs (AMD EPYC)."]}}